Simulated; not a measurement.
{"material": "amorphous Sb₂₅Se₇₅", "nominal_atomic_percent": {"Sb": 25.0, "Se": 75.0}, "how_its_cells_were_made": "A learned potential (a NEP) made 4 melts of about 100 atoms. Molecular dynamics on the forces of r²SCAN+rVV10, by our DFT code at Γ and a low cutoff, cooled them from 1200 to 300 K at 14 K/ps, under 0.3 GPa. The same functional and build, without spin, then relaxed each glass's atoms and volume at 0 K. The load was chosen to bring six trial glasses near their measured densities when a learned potential cooled them. So fast a quench leaves more disorder than a real glass has, and keeps some of its melt's bonds. The composition may really crystallise or unmix.", "cell": "Number 3 of 4. One cell's values scatter about the glass's.", "atoms_in_the_cell": {"Sb": 24, "Se": 73}, "structure": {"method": "A quench on DFT's forces, last relaxed in r²SCAN+rVV10 by our DFT code.", "cubic_cell_side_angstrom": 14.365, "positions_angstrom": {"Sb": [[13.64, 5.39, 11.46], [2.41, 5.12, 1.4], [14.22, 13.52, 11.46], [5.53, 5.75, 6.46], [5.48, 8.44, 9.21], [5.44, 12.9, 1.67], [3.34, 14.03, 8.16], [6.07, 9.45, 3.6], [0.95, 9.1, 1.19], [10.64, 1.44, 2.91], [3.22, 0.58, 11.76], [8.64, 8.0, 7.56], [6.59, 6.4, 1.44], [2.26, 8.96, 7.02], [12.89, 8.58, 8.8], [13.84, 8.52, 4.58], [2.23, 4.62, 7.88], [5.49, 2.67, 0.33], [13.13, 11.79, 6.55], [3.19, 12.99, 4.68], [1.03, 0.46, 2.38], [8.06, 12.6, 13.48], [2.52, 7.08, 12.3], [10.21, 9.46, 2.81]], "Se": [[9.25, 9.19, 14.29], [11.14, 10.3, 9.59], [7.62, 3.74, 13.63], [3.65, 11.66, 6.88], [1.32, 10.63, 12.79], [11.14, 8.14, 13.3], [2.91, 12.76, 10.37], [12.09, 14.34, 12.76], [4.74, 1.9, 5.25], [10.64, 9.56, 5.46], [3.1, 9.7, 14.08], [0.8, 6.7, 7.35], [1.69, 7.86, 3.42], [4.7, 8.13, 1.8], [3.02, 9.16, 9.5], [0.85, 1.49, 11.05], [9.35, 4.12, 7.51], [6.68, 10.86, 9.55], [10.98, 11.98, 2.56], [7.52, 10.97, 2.04], [3.48, 0.57, 1.68], [9.33, 1.18, 0.64], [9.42, 3.7, 3.37], [1.78, 4.89, 10.9], [0.14, 13.99, 6.5], [5.45, 12.64, 13.39], [0.01, 1.9, 0.45], [1.23, 12.87, 13.63], [4.09, 5.6, 13.82], [8.83, 0.19, 4.29], [5.78, 0.12, 8.81], [5.58, 13.98, 4.79], [6.89, 12.08, 7.53], [9.97, 2.71, 11.68], [4.48, 1.94, 9.85], [1.82, 3.19, 14.1], [11.73, 2.11, 6.24], [12.78, 11.91, 1.08], [8.39, 10.29, 12.33], [1.54, 2.59, 3.83], [12.55, 8.23, 2.35], [13.08, 4.02, 5.83], [13.02, 0.92, 7.8], [7.29, 6.9, 11.89], [11.69, 12.1, 13.35], [4.52, 5.4, 8.86], [11.69, 4.7, 0.39], [8.81, 13.45, 11.06], [8.32, 1.34, 10.69], [10.61, 7.25, 6.03], [11.96, 2.6, 10.41], [0.21, 10.63, 8.43], [10.01, 12.87, 5.54], [13.85, 3.76, 3.64], [13.79, 8.0, 11.19], [6.81, 2.92, 5.26], [7.61, 7.19, 3.7], [9.1, 13.08, 7.67], [5.23, 4.29, 2.4], [0.09, 11.08, 4.44], [7.78, 2.42, 7.44], [10.45, 5.9, 13.13], [7.18, 1.06, 1.65], [3.42, 4.7, 5.45], [5.38, 8.28, 11.91], [6.66, 4.64, 11.68], [12.37, 4.66, 9.31], [4.8, 8.3, 6.31], [11.0, 5.27, 2.55], [9.9, 8.29, 9.81], [8.19, 5.74, 8.83], [0.6, 6.76, 14.3], [3.6, 11.21, 2.85]]}}, "density": {"method": "The volume that r²SCAN+rVV10 gave in our DFT code, after its own quench.", "known_error": "It wasn't checked against measurements of glasses with Sb or Te.", "g_per_cm3": 4.87}, "thermal_conductivity": {"method": "Calculated by the harmonic theory of Allen and Feldman, in r²SCAN+rVV10 without spin, by our plane-wave PAW DFT code. That relaxed the cell's atoms again at its volume, to 0.003 eV/Å, and found its force constants by perturbation theory, at 300 eV and Γ. They were interpolated to 4×4×4 wavevectors, with the long-ranged forces of the Born charges. A mode's diffusivity sums its couplings to the others by the heat flux, and we gave that sum's delta function a Gaussian's standard deviation of 0.34 meV, which is four spacings of the lower half of the modes. The modes have Bose–Einstein statistics, and the structure is frozen at every temperature. Anharmonicity, the long free paths of sound waves, any electrons' heat and a film's interfaces are left out.", "known_error": "It usually reads low, and it failed its check on changes. For about 35 chalcogenide glasses and films at room temperature, it gave a median of about 0.75 of the measured value, and 0.6 to 1.15 for eight in ten. Most bulk selenides read about 0.7, as did Ge₂Sb₂Te₅, the best-measured film, while one laboratory's films and two Te-rich glasses mostly read high. It followed the changes among bulk Ge–Ga–Se glasses, but among like tellurides it did worse than assuming none. Other temperatures are unchecked, and many such glasses soften or crystallise below 600 K. Those checks were on cells that learned potentials had cooled, and none has tested cells that DFT cooled.", "cautions": ["Some of these results are doubtful; see the notes after them."], "at_300_k_w_per_m_k": 0.159, "along_x_y_and_z_at_300_k_w_per_m_k": [0.162, 0.165, 0.149], "by_temperature_w_per_m_k": {"100 K": 0.145, "150 K": 0.153, "200 K": 0.156, "250 K": 0.158, "300 K": 0.159, "400 K": 0.16, "500 K": 0.16, "600 K": 0.16}, "notes_on_the_results": {"cautions": ["In this cell, some interpolated modes away from Γ are imaginary, and are left out."]}}, "dielectric_response": {"method": "Perturbation theory in r²SCAN+rVV10 by our DFT code, on one shifted k-point, with the ions' part from the harmonic modes at Γ. One soft mode can dominate that part in a cell.", "known_error": "These weren't checked against measurements, and defect levels in a quenched cell's gap can inflate them. In 99 chalcogenide cells the electronic constant was a median 6% above that of a method in VASP, and the static one 9%.", "electronic_dielectric_constant": 9.83, "static_dielectric_constant": 25.8, "mean_born_charges_e": {"Sb": 2.95, "Se": -0.97}}, "run_times": ["r²SCAN+rVV10 relaxation, perturbation theory with a field and Allen–Feldman sums in our DFT code (97 atoms): 2,148 s on 16 vCPUs (Intel Xeon)."]}